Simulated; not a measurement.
{"formula": "Ti3Rh2In3", "space_group": "P-62m", "property": "dilute substitutional solute", "of": {"solute": "W"}, "method": {"name": "r²SCAN supercell, relaxed in a fixed cell and corrected for its strain", "program": "dft", "known_error": "In pure non-magnetic metals, plain r²SCAN missed 22 measured heats of solution by 0.13 eV on average and up to 0.5, 32 changes of volume by 0.6 Å³ and up to 3.8, with transition metals' the worst, and 18 bindings with a vacancy by 0.07 eV and up to 0.2, and all three heats at saturation were 0.3 to 0.7 eV too high; no compound was checked."}, "notes": ["One atom of W took the place of one of Rh or In or Ti in a supercell of 48 atoms that repeats every 9.5 Å, and the atoms were relaxed in the fixed cell. Each of three unlike sites was calculated."], "structure": {"cell": {"a": 7.276, "c": 3.069}, "sites": [["Ti", "3f", 0.4189, 0, 0], ["Rh", "2d", "1/3", "2/3", 0.5], ["In", "3g", 0.7635, 0, 0.5]], "relaxed_in": "r²SCAN", "starting_structure": "a calculated one from the Materials Project"}, "values": {"replaces": "Rh", "heat_of_solution_from_its_element_eV": 1.09, "chemical_potential_of_the_replaced_atom_for_that_heat_from_its_element_eV": -1.35, "heat_of_solution_at_saturation_eV": 1.15, "change_of_volume_Å3_per_solute_atom": 4.6}, "ground_state": {"method": "r²SCAN", "program": "dft", "energy_above_hull_meV_per_atom": 0, "magnetic_order": "none"}, "notes_on_the_results": {"notes": ["Its heat of solution on Rh is 1.09 eV, counted from bcc W (space group Im-3m). That is for the growth of the host that favours the solute most, with a chemical potential, counted from the element at 0 K, of −1.35 eV for Rh, in equilibrium with solid Ti₂In₅ from the Materials Project and solid Ti₅Rh₂In₄ (structure by analogy). The heat would be 1.81 eV on In and 1.83 eV on Ti, in the growth that favours each. So those differences needn't be site preferences. The W prefers the site of Rh to that of In by 0.80 eV where the host is grown poorest in Rh, the site of Rh to that of In by 0.67 eV where it is poorest in In, and the site of Rh to that of Ti by 0.68 eV where it is poorest in Ti. At saturation the heat on Rh is 1.15 eV, with chemical potentials, counted from the elements at 0 K, of −0.06 eV for W and −1.35 eV for Rh, in equilibrium with solid Ti₂In₅ from the Materials Project, solid Ti₅Rh₂In₄ (structure by analogy) and solid Ti₂W₂Rh (structure by analogy). That heat depends on how stable solid Ti₅Rh₂In₄ and solid Ti₂W₂Rh really are, for which only a predicted structure was used. The higher the heat at saturation, the less dissolves.", "With the W on Rh, relaxing moves the nearest atoms: 6 Ti by 0.03 Å inwards; 3 In by 0.03 Å outwards; 2 Rh by 0.05 Å outwards. The W stays on the site, and as nearest neighbours has 6 Ti at 2.64 Å, 3 In at 2.87 Å and 2 Rh at 3.12 Å. By the cell's stress and the host's bulk modulus, each atom of W would swell the crystal by 4.6 Å³, or 26% of a mean atom's volume. The W has next to no moment.", "On In the W would change the volume by −3.0 Å³, and has 6 Ti at 2.76 to 2.89 Å, 4 In at 2.90 to 3.02 Å and 2 Rh at 2.95 Å. On Ti it would change the volume by −1.4 Å³, and has 4 Rh at 2.74 Å, 2 Ti at 2.92 to 2.95 Å and 6 In at 2.96 to 3.02 Å.", "No site between the atoms was calculated. Each cell was relaxed again after the W had been pushed 0.3 Å off its place, so that no symmetry could hold it. That gained no more than 0.02 eV. A lower form may still have been missed. Zero-point motion and the entropy of vibrations are left out."]}, "run_times": {"this_property": ["Choice of a supercell: 3 s on 16 vCPUs (AMD EPYC).", "r²SCAN single point, 9 runs: from 29 s (8 atoms, 1,050 k-points) to 2.6 min (48 atoms, 175 k-points) on 16 vCPUs, summing to 12 min.", "r²SCAN relaxation in a fixed cell, 9 runs (48 atoms, 3×3×3 k-mesh): from 25 s (4 steps) to 89 s (6 steps) on 16 vCPUs (AMD EPYC), summing to 8.8 min.", "Together these used 5.6 vCPU-hours.", "Its runs, timed or not, include those on the perfect crystal, but not any shared ones behind its elements' energies and its competing phases."]}}